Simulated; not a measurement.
{"formula": "AgPbSF", "space_group": "P4/nmm", "property": "spin–orbit splittings at the band edges", "method": {"name": "r²SCAN with spin–orbit coupling", "program": "dft", "known_error": "In our tests on 11 semiconductors with no atom heavier than tellurium, r²SCAN's split-off energies were typically 5% under the measured ones (in Carrier and Wei, arXiv:cond-mat/0403409), while its gaps are usually too narrow, and its spin splittings have had only one test against measurement (Sakano et al., arXiv:1205.3005)."}, "notes": ["The bands, and so the gap, were made self-consistent with spin–orbit coupling, with no atom moved.", "The crystal has an inversion, which with time reversal keeps every level twofold, so no band's spins are split.", "Coordinates of k are in the reciprocal axes of the conventional cell.", "The remaining notes are on the crystal's structure and ground state.", "r²SCAN puts Cu's and Ag's filled d levels too high, so such a compound's gap is typically 0.6 to 1.1 eV too narrow, and can close.", "With spin–orbit coupling a gap in r²SCAN is usually too narrow, so it needn't be nearer the real one than the gap without."], "values": {"r²SCAN_gap_without_the_coupling_eV": 1.65, "r²SCAN_gap_with_the_coupling_eV": 1.48, "valence_top_at": "near k = (0.18, 0.18, 0.02)", "conduction_bottom_at": "Γ", "valence_spin_splitting_meV": 0, "valence_spin_splitting_coefficient_α_eV_Å": 0, "conduction_spin_splitting_meV": 0, "conduction_spin_splitting_coefficient_α_eV_Å": 0}, "structure": {"origin_choice": 2, "cell": {"a": 4.053, "c": 9.256}, "sites": [["Ag", "2a", 0.75, 0.25, 0], ["Pb", "2c", 0.25, 0.25, 0.3366], ["S", "2c", 0.25, 0.25, 0.8085], ["F", "2b", 0.75, 0.25, 0.5]], "relaxed_in": "r²SCAN", "starting_structure": "a calculated one from the Alexandria database"}, "ground_state": {"method": "r²SCAN", "program": "dft", "energy_above_hull_meV_per_atom": 14, "magnetic_order": "none"}, "notes_on_the_results": {"notes": ["Without the coupling, neither edge is a threefold level that lies clear of the other bands, so no split-off energy is given."]}, "run_times": {"this_property": ["r²SCAN+SOC single point with band energies (8 atoms, 64 k-points, with a search for the band edges over many further k-points): 13 s on 16 vCPUs (Intel Xeon)."]}}